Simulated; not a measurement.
{"formula": "Rb2SnSeS2", "space_group": "C2/m", "property": "refractive index and optical absorption", "method": {"name": "r²SCAN+rVV10 by independent particles, moved to HSE06's gap, without excitons, local fields, phonons or spin–orbit coupling", "program": "dft", "known_error": "In our tests on 54 crystals with direct gaps over 1.2 eV, it missed the refractive index measured below the gap by 3% on average, while Abbe numbers were about a quarter too high, and absorption near the edge was often only half the measured."}, "notes": ["The onsets share the error of HSE06's gap. In our tests on 150 semiconductors to which it gave 1 to 4 eV, HSE06 missed the measured gap by 0.3 eV on average, and was up to about 1 eV too narrow in ionic ones.", "The remaining notes are on the crystal's structure and ground state.", "The gap in r²SCAN+rVV10 is typically 20 to 30% too narrow, by our tests."], "caution": "Some of these results are doubtful; see the notes after them.", "structure": {"cell": {"a": 13.99, "b": 7.031, "c": 10.018, "beta": 125.85}, "sites": [["Rb", "4i", 0.0781, 0, 0.3639], ["Rb", "4i", 0.3002, 0, 0.1711], ["Sn", "4i", 0.3748, 0, 0.8071], ["Se", "4i", 0.3858, 0, 0.5705], ["S", "4g", 0, 0.2415, 0], ["S", "4i", 0.1938, 0, 0.7711]], "relaxed_in": "r²SCAN+rVV10", "starting_structure": "a calculated one, made by putting other elements into a structure from the Materials Project or the Crystallography Open Database and relaxing it with the learned potential PET-OMat"}, "values": {"refractive_index_at_long_wavelengths": 2.02, "electronic_permittivity": 4.08, "refractive_index_at_589_nm": 2.12, "refractive_index_at_589_nm_by_polarisation": {"along b": 2.01, "at 49° from a": 2.11, "at 13° from c": 2.21}, "birefringence_at_long_wavelengths": 0.168, "birefringence_at_589_nm": 0.203, "abbe_number": 14, "onset_of_direct_absorption_at_1_per_μm_eV": 3.19, "onset_above_band_gap_eV": 0.17, "onset_of_direct_absorption_at_10_per_μm_eV": 3.78, "direct_absorption_at_589_nm_per_μm": 0, "efficiency_of_an_ideal_solar_cell_0.5_μm_thick_by_direct_absorption_percent": 2.7}, "ground_state": {"method": "r²SCAN+rVV10", "program": "dft", "energy_above_hull_meV_per_atom": 0, "magnetic_order": "none"}, "notes_on_the_results": {"notes": ["Every transition is moved up by 0.58 eV, which makes the least direct gap 3.14 eV, as in HSE06. The band gap in HSE06 is 3.02 eV, and without phonons nothing is absorbed between the two.", "The transition across r²SCAN+rVV10's least direct gap, at Γ, is allowed: its Kane energy 2|p|²/m is 1.30 eV, as a mean over polarisations. Another strong transition lies only 0.06 eV higher, and isn't counted.", "Some polarisation reaches 1 per μm at 3.15 eV, and at 3.48 eV all of them do, a spread of 0.34 eV. The first polarisation lies along b and the last at 24° from c, 90° apart.", "Up to 10 eV, the mean ε₂, smoothed by 0.1 eV, has peaks of 3.4 at 4.6 eV, 5.6 at 5.9 eV, 6.8 at 6.7 eV and 6.8 at 7.8 eV.", "Sunlight (AM1.5G) offers 1.8 mA/cm² above the band gap of 3.02 eV, of which a film 500 nm thick on a mirror, with no reflection at its front, absorbs 1.1 by direct transitions. With only the radiative loss of a perfect absorber with that gap, a film's efficiency would be 2.7%.", "Spin–orbit coupling, which is left out, narrows the least direct gap by 0.07 eV, and may move the onsets by as much."]}, "run_times": {"this_property": ["HSE06 single point with band energies (12 atoms, 30 k-points, bands at 5 k-points): 38 s on 16 vCPUs (Intel Xeon).", "r²SCAN+rVV10 single point with independent-particle optics (12 atoms, 45 k-points, 129 bands, k·p interpolation between the k-points): 2.1 min on 4 vCPUs (Intel Xeon).", "r²SCAN+rVV10 single point with independent-particle optics (12 atoms, 45 k-points, 1 k-point for the optics, 29 empty bands): 81 s on 4 vCPUs (Intel Xeon).", "Together these used 24 vCPU-minutes."]}}